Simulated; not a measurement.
{"material": "amorphous SiO₂/largely crystalline HfO₂ with an oxide layer of 50% Ga and 50% Po", "family": "dipole layers between amorphous silica and largely crystalline hafnia", "design": {"dopant": "Ga", "codopant": "Po", "share": 50}, "added_cations_1e14_per_cm2": {"Ga": 3.63, "Po": 3.63}, "method": "Learned potentials made this structure. NEP89 quenched the two films, and PET-MAD relaxed them, and then, with every mass set to 25 u, melted the middle of the stack at 5000 K, held it at 3200 K for 4.5 ps, cooled it to 1400 K in 9 ps and then to 100 K, and relaxed it. r²SCAN at 500 eV (PAW, Γ point, dipole correction) then relaxed it for up to 12 steps, towards 0.12 eV/Å. Atoms tagged 0 stayed where the potentials put them, and those tagged 2 moved as one body. The undoped stacks' and crystalline oxides' values were calculated beforehand in the DFT code, with the same PAW files. A threshold shift is the vacuum step of a blank, which is the same stack with a layer of HfO₂, less this stack's.", "check_against_measurements": "This method missed its check: for six elements, differences between mean shifts were 0.32 V off, where 0.25 was allowed and predicting no change gives 0.44. That supports a large change's direction, and not its size. The other quantities are unchecked. No measured shift was compared for Ga. No measured shift was compared for Po.", "limits": "There is no silicon channel, gate metal or fixed charge, and the layer was put at the interface by hand. The potentials have no explicit long-range electrostatics. PET-MAD's energies favour large dipoles more than r²SCAN's do, so it probably exaggerates differences between layers. The slab's free faces can set its gap. The melt's height is fixed by an assumed volume for each oxide, which the added thickness mostly repeats.", "note": "This is one small glass. Its step scatters from glass to glass by 0.6 to 1.2 V, depending on the layer, so only the mean of many is a prediction. A state's shares are as the DFT code divides it among the atoms, and another division would give other shares.", "zero_of_the_shifts": "The blank only adds HfO₂ to HfO₂, which should shift nothing, yet its vacuum step lies 0.26 ± 0.05 V from that of the stack with no layer, for an unknown cause. So the zero of these shifts is unsure by about that much, and those from the blank were mostly more negative than the measured ones.", "threshold_shift_of_all_cells_V": {"mean": -0.516, "standard_error": 0.066, "cells": 127, "mean_from_the_stack_with_no_layer": -0.252}, "r2SCAN": {"vacuum_step_hafnia_less_silica_eV": -1.293, "slab_gap_eV": 3.42, "highest_filled_state_shares": {"O": 0.95, "Si": 0.01, "Hf": 0.03, "Po": 0.01, "Ga": 0.0}, "lowest_empty_state_shares": {"O": 0.45, "Si": 0.03, "Hf": 0.0, "Po": 0.5, "Ga": 0.03}, "threshold_shift_V": 0.191, "largest_force_left_eV_per_angstrom": 0.091, "dopants": {"Ga": {"effective_coordination_number": 4.23, "oxygen_bond_angstrom": 1.884, "share_of_its_oxygens_on_Si": 0.56, "share_of_its_oxygens_on_Hf": 0.28}, "Po": {"effective_coordination_number": 3.97, "oxygen_bond_angstrom": 2.105, "share_of_its_oxygens_on_Si": 0.44, "share_of_its_oxygens_on_Hf": 0.38}}, "Si_O_Si_bridges": 40, "oxygens_on_one_Si": 16, "O_O_bonds": 0}, "structure_from_the_learned_potentials": {"cell_angstrom": [10.5, 10.5, 29.0], "elements": "O Si O Si O O Si Si O Si O Si O O O O Si O O O O Si Si O O O Si O O O O O Si O O O O Si O O O O Si O O Si Si Si O O O Si O O Si O O O O O O Si Si O O O O O Si Si Si Si O O O O O Hf O Hf O Hf O O O O Hf O O O Hf O O O Hf Hf O O O O O Hf O O O Hf O O O O O Hf Hf Hf Hf Hf Hf O O Hf O O O O Hf Hf O Hf O O Hf O Hf O O O O Hf Hf Hf O O O O O O Po O Ga O O O Ga O Po O O O O Ga O O O Ga Po Po", "tags": "1100011110000011101010000110011010101000100101000000110010011111111111001212111211112212122112111112212212221221121221222122121222221111221212111111111111111111111111", "positions_angstrom": [[0.067, 1.587, 14.55], [7.895, 4.138, 15.061], [5.775, 4.204, 5.496], [0.482, 7.724, 6.139], [7.397, 4.171, 7.506], [2.907, 3.693, 9.894], [5.884, 0.931, 9.947], [5.46, 2.458, 12.548], [3.996, 5.387, 18.251], [7.151, 4.893, 6.059], [1.87, 5.605, 8.375], [2.647, 4.184, 8.385], [4.549, 8.046, 6.397], [10.038, 4.964, 7.371], [6.643, 2.323, 9.498], [5.571, 6.137, 11.112], [5.77, 7.104, 9.849], [0.224, 9.252, 5.595], [7.298, 7.737, 9.761], [6.677, 8.81, 7.51], [6.563, 3.617, 12.498], [1.114, 0.074, 6.048], [10.056, 5.0, 5.74], [2.691, 8.866, 8.3], [0.391, 0.531, 7.416], [1.856, 4.539, 12.146], [2.685, 3.326, 11.464], [0.072, 7.45, 7.715], [1.223, 1.496, 5.266], [10.266, 6.228, 9.887], [0.6, 10.291, 12.074], [8.544, 4.627, 5.235], [3.646, 9.487, 9.527], [0.797, 4.043, 5.259], [1.961, 1.879, 11.477], [3.434, 2.932, 5.551], [6.98, 10.272, 9.779], [5.918, 7.465, 7.028], [4.088, 4.281, 7.65], [10.306, 6.548, 5.257], [5.508, 1.23, 11.472], [8.363, 1.619, 7.601], [0.286, 5.98, 8.395], [9.822, 0.777, 9.863], [2.669, 10.062, 6.101], [5.527, 5.79, 14.865], [9.507, 0.617, 8.223], [7.537, 9.067, 8.856], [5.611, 6.534, 8.321], [2.092, 7.518, 6.087], [8.942, 9.605, 8.328], [4.738, 3.371, 6.453], [8.639, 0.438, 12.272], [9.456, 8.704, 10.916], [7.131, 2.637, 7.991], [1.788, 3.089, 7.513], [0.152, 6.827, 12.407], [5.706, 2.26, 7.224], [6.842, 6.506, 6.091], [8.033, 2.556, 14.676], [4.548, 0.322, 9.176], [9.72, 10.332, 11.228], [9.595, 7.101, 11.118], [2.252, 6.083, 16.544], [2.891, 0.174, 13.351], [4.65, 8.294, 10.0], [4.037, 3.18, 12.314], [2.74, 9.875, 10.792], [2.108, 0.338, 11.968], [3.447, 7.154, 16.288], [1.808, 2.898, 5.875], [3.081, 8.616, 6.735], [1.923, 2.654, 19.453], [2.024, 9.002, 23.761], [9.105, 5.488, 20.086], [5.524, 9.0, 23.757], [5.002, 8.79, 13.135], [0.371, 6.678, 19.587], [0.425, 0.017, 18.072], [3.775, 2.603, 23.323], [5.189, 10.14, 15.876], [3.752, 1.574, 19.612], [8.986, 2.75, 19.956], [5.559, 2.683, 20.064], [3.777, 4.072, 21.932], [7.276, 4.071, 21.941], [3.773, 6.773, 19.682], [2.033, 6.559, 23.705], [0.67, 7.912, 17.824], [0.274, 4.075, 21.944], [7.273, 2.598, 23.327], [0.269, 5.223, 18.019], [8.963, 0.226, 20.069], [9.023, 6.558, 23.712], [2.005, 9.432, 18.524], [2.356, 4.151, 18.112], [5.548, 0.12, 20.007], [10.141, 2.514, 17.775], [6.332, 4.482, 15.471], [2.027, 3.751, 23.753], [7.278, 1.346, 21.741], [5.446, 9.455, 18.196], [3.782, 6.601, 21.747], [0.266, 1.349, 21.746], [7.209, 2.897, 18.085], [5.527, 5.19, 22.229], [0.272, 9.321, 21.947], [7.277, 6.599, 21.75], [7.102, 8.185, 17.864], [3.772, 9.32, 21.94], [9.022, 3.75, 23.761], [5.621, 4.104, 18.65], [8.911, 4.11, 18.46], [3.775, 7.852, 23.333], [0.127, 1.432, 19.528], [0.274, 7.854, 23.34], [9.024, 5.191, 22.236], [1.985, 0.204, 20.138], [5.525, 1.307, 23.693], [7.274, 7.851, 23.337], [3.773, 1.346, 21.741], [1.95, 3.264, 16.437], [7.276, 9.318, 21.942], [5.525, 6.556, 23.706], [0.148, 2.986, 15.877], [0.272, 2.603, 23.331], [7.25, 5.411, 18.267], [5.525, 10.434, 22.224], [0.276, 6.601, 21.755], [9.022, 9.002, 23.765], [2.022, 10.438, 22.23], [5.521, 3.749, 23.753], [7.254, 6.901, 19.559], [8.414, 5.046, 13.858], [4.064, 2.908, 18.062], [9.124, 7.856, 19.316], [2.022, 1.311, 23.697], [9.022, 10.438, 22.23], [7.307, 1.469, 19.645], [2.027, 5.191, 22.231], [0.484, 4.895, 14.808], [9.02, 1.308, 23.704], [2.045, 5.411, 20.02], [5.553, 5.492, 20.178], [3.585, 8.114, 17.644], [6.933, 0.322, 17.9], [9.146, 8.792, 17.394], [4.992, 6.638, 16.137], [8.971, 0.977, 13.954], [2.081, 7.955, 19.917], [3.681, 0.098, 18.212], [6.395, 6.538, 13.767], [0.402, 6.213, 16.308], [3.044, 7.996, 14.925], [3.669, 7.31, 13.012], [8.007, 0.031, 15.262], [5.444, 1.484, 13.929], [8.418, 6.074, 11.518], [4.115, 5.544, 14.029], [4.501, 10.296, 14.086], [8.921, 4.256, 16.319], [5.409, 7.978, 19.642], [9.38, 7.213, 16.091], [6.893, 5.455, 12.336], [10.364, 4.836, 12.831], [6.547, 1.256, 15.952]]}, "structure_after_r2SCAN": {"cell_angstrom": [10.5, 10.5, 29.0], "elements": "O Si O Si O O Si Si O Si O Si O O O O Si O O O O Si Si O O O Si O O O O O Si O O O O Si O O O O Si O O Si Si Si O O O Si O O Si O O O O O O Si Si O O O O O Si Si Si Si O O O O O Hf O Hf O Hf O O O O Hf O O O Hf O O O Hf Hf O O O O O Hf O O O Hf O O O O O Hf Hf Hf Hf Hf Hf O O Hf O O O O Hf Hf O Hf O O Hf O Hf O O O O Hf Hf Hf O O O O O O Po O Ga O O O Ga O Po O O O O Ga O O O Ga Po Po", "tags": "1100011110000011101010000110011010101000100101000000110010011111111111001212111211112212122112111112212212221221121221222122121222221111221212111111111111111111111111", "positions_angstrom": [[-0.055, 1.824, 14.236], [7.799, 4.054, 14.908], [5.775, 4.204, 5.496], [0.482, 7.724, 6.139], [7.397, 4.171, 7.506], [2.915, 3.663, 9.879], [5.859, 0.929, 9.902], [5.379, 2.429, 12.494], [3.982, 5.323, 18.053], [7.151, 4.893, 6.059], [1.87, 5.605, 8.375], [2.647, 4.184, 8.385], [4.549, 8.046, 6.397], [10.038, 4.964, 7.371], [6.636, 2.323, 9.492], [5.51, 6.173, 11.11], [5.743, 7.129, 9.84], [0.224, 9.252, 5.595], [7.268, 7.754, 9.768], [6.677, 8.81, 7.51], [6.453, 3.604, 12.367], [1.114, 0.074, 6.048], [10.056, 5.0, 5.74], [2.691, 8.866, 8.3], [0.391, 0.531, 7.416], [1.815, 4.545, 12.066], [2.633, 3.306, 11.437], [0.072, 7.45, 7.715], [1.223, 1.496, 5.266], [10.274, 6.213, 9.888], [0.543, 10.27, 12.061], [8.544, 4.627, 5.235], [3.627, 9.505, 9.511], [0.797, 4.043, 5.259], [1.878, 1.872, 11.442], [3.434, 2.932, 5.551], [6.966, 10.28, 9.756], [5.918, 7.465, 7.028], [4.088, 4.281, 7.65], [10.306, 6.548, 5.257], [5.425, 1.215, 11.408], [8.363, 1.619, 7.601], [0.286, 5.98, 8.395], [9.822, 0.792, 9.85], [2.669, 10.062, 6.101], [5.528, 5.812, 14.718], [9.507, 0.617, 8.223], [7.537, 9.067, 8.856], [5.611, 6.534, 8.321], [2.092, 7.518, 6.087], [8.942, 9.605, 8.328], [4.738, 3.371, 6.453], [8.562, 0.429, 12.183], [9.433, 8.703, 10.858], [7.131, 2.637, 7.991], [1.788, 3.089, 7.513], [0.109, 6.841, 12.378], [5.706, 2.26, 7.224], [6.842, 6.506, 6.091], [7.788, 2.474, 14.524], [4.53, 0.322, 9.123], [9.681, 10.322, 11.19], [9.565, 7.104, 11.088], [2.229, 6.045, 16.372], [2.82, 0.142, 13.32], [4.617, 8.307, 9.997], [3.938, 3.123, 12.34], [2.701, 9.882, 10.768], [2.044, 0.335, 11.937], [3.397, 7.131, 16.102], [1.808, 2.898, 5.875], [3.081, 8.616, 6.735], [1.918, 2.595, 19.257], [1.997, 8.935, 23.558], [9.092, 5.414, 19.881], [5.497, 8.932, 23.554], [4.939, 8.738, 12.982], [0.33, 6.614, 19.395], [0.403, -0.03, 17.86], [3.748, 2.535, 23.12], [5.161, 10.037, 15.73], [3.734, 1.509, 19.422], [8.958, 2.678, 19.744], [5.54, 2.626, 19.868], [3.75, 4.005, 21.729], [7.249, 4.003, 21.738], [3.729, 6.704, 19.494], [2.006, 6.492, 23.502], [0.624, 7.85, 17.619], [0.247, 4.008, 21.742], [7.246, 2.53, 23.125], [0.223, 5.177, 17.792], [8.94, 0.156, 19.85], [8.996, 6.491, 23.51], [1.97, 9.377, 18.328], [2.355, 4.083, 17.914], [5.506, 0.056, 19.817], [10.185, 2.501, 17.582], [6.259, 4.465, 15.338], [2.001, 3.683, 23.55], [7.251, 1.278, 21.538], [5.406, 9.38, 18.018], [3.755, 6.533, 21.544], [0.239, 1.282, 21.544], [7.186, 2.81, 17.871], [5.5, 5.122, 22.026], [0.245, 9.253, 21.744], [7.25, 6.531, 21.547], [7.066, 8.117, 17.675], [3.746, 9.253, 21.737], [8.995, 3.682, 23.558], [5.6, 4.036, 18.456], [8.887, 4.042, 18.267], [3.748, 7.784, 23.131], [0.115, 1.373, 19.323], [0.247, 7.786, 23.138], [8.997, 5.123, 22.034], [1.954, 0.145, 19.933], [5.498, 1.239, 23.49], [7.247, 7.783, 23.134], [3.746, 1.278, 21.538], [1.996, 3.241, 16.201], [7.249, 9.25, 21.74], [5.498, 6.489, 23.504], [0.175, 3.06, 15.698], [0.246, 2.535, 23.128], [7.229, 5.346, 18.078], [5.498, 10.367, 22.021], [0.249, 6.534, 21.552], [8.995, 8.934, 23.562], [1.996, 10.37, 22.027], [5.494, 3.681, 23.551], [7.214, 6.831, 19.368], [8.365, 4.866, 13.664], [4.053, 2.832, 17.861], [9.086, 7.792, 19.122], [1.995, 1.243, 23.495], [8.995, 10.37, 22.028], [7.285, 1.391, 19.453], [2.0, 5.124, 22.028], [0.436, 4.96, 14.678], [8.993, 1.24, 23.501], [2.009, 5.351, 19.793], [5.528, 5.43, 19.974], [3.532, 8.076, 17.456], [6.908, 0.233, 17.731], [9.072, 8.752, 17.222], [4.948, 6.654, 15.966], [8.869, 1.014, 13.848], [2.043, 7.899, 19.722], [3.651, 0.044, 18.018], [6.488, 6.553, 13.706], [0.381, 6.291, 16.177], [2.965, 7.94, 14.729], [3.623, 7.283, 12.835], [8.0, 0.03, 15.188], [5.374, 1.425, 13.848], [8.381, 6.072, 11.433], [4.163, 5.569, 13.802], [4.45, 10.223, 13.979], [8.855, 4.17, 16.129], [5.361, 7.91, 19.45], [9.327, 7.222, 15.902], [6.873, 5.435, 12.269], [10.34, 4.847, 12.717], [6.464, 1.194, 15.838]]}, "run_times": ["melt and quench of 2 cells with the learned potential PET-MAD, 64 runs (166 atoms): 2,006 to 6,921 s each on 4 vCPUs (AMD EPYC, Intel Xeon).", "r²SCAN relaxation, 128 runs (166 atoms): 451 to 1,874 s each on 16 vCPUs (AMD EPYC, Intel Xeon).", "HSE06 single point, 4 runs (166 atoms): 658 to 1,834 s each on 16 vCPUs (AMD EPYC, Intel Xeon)."]}